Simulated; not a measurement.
{"formula": "Sr7Y6SF30", "space_group": "R-3", "property": "electric field gradients and quadrupole couplings", "method": {"name": "r²SCAN", "program": "dft", "known_error": "In our tests on 74 crystals, 83 quadrupole couplings of various elements lay typically 10% from the measured ones, and within 25% four times in five, though small ones can be far off."}, "notes": ["The gradients are for atoms at rest. Vzz is the tensor's principal value of largest size. A coupling is the size of eQVzz/h, for the isotope's tabulated quadrupole moment Q (Stone, IAEA, INDC(NDS)-0833, 2021). A site's number counts its element's sites in the structure's order.", "The remaining notes are on the crystal's structure and ground state.", "The gap of a halide in r²SCAN is typically 25 to 35% too narrow, by our tests."], "structure": {"cell": {"a": 14.441, "c": 9.834}, "sites": [["Sr", "3a", 0, 0, 0], ["Sr", "18f", 0.0116, 0.4353, 0.6718], ["Y", "18f", 0.052, 0.8684, 0.3268], ["S", "3b", 0, 0, 0.5], ["F", "18f", 0.0235, 0.4426, 0.9242], ["F", "18f", 0.0286, 0.4263, 0.4212], ["F", "18f", 0.0393, 0.9002, 0.7514], ["F", "18f", 0.051, 0.8655, 0.0875], ["F", "18f", 0.057, 0.2305, 0.5029]], "relaxed_in": "r²SCAN", "starting_structure": "a guess, made by putting other elements into another crystal's structure, and relaxing or resizing it with learned potentials"}, "values": {"sites": {"Sr1": {"Vzz_1e21_V_per_m2": 8.91, "asymmetry": 0.0, "isotope": "87Sr", "quadrupole_coupling_size_MHz": 65.7, "highest_NQR_line_MHz": 10.9}, "Sr2": {"Vzz_1e21_V_per_m2": 5.23, "asymmetry": 0.36, "isotope": "87Sr", "quadrupole_coupling_size_MHz": 38.6, "highest_NQR_line_MHz": 6.36}, "Y": {"Vzz_1e21_V_per_m2": 5.65, "asymmetry": 0.26}, "S": {"Vzz_1e21_V_per_m2": 1.26, "asymmetry": 0.0, "Vzz_axis": "along c", "isotope": "33S", "quadrupole_coupling_size_MHz": 2.12, "highest_NQR_line_MHz": 1.06}, "F1": {"Vzz_1e21_V_per_m2": 2.2, "asymmetry": 0.53}, "F2": {"Vzz_1e21_V_per_m2": 2.29, "asymmetry": 0.55}, "F3": {"Vzz_1e21_V_per_m2": -2.31, "asymmetry": 0.7}, "F4": {"Vzz_1e21_V_per_m2": 2.11, "asymmetry": 0.45}, "F5": {"Vzz_1e21_V_per_m2": -2.72, "asymmetry": 0.75}}}, "ground_state": {"method": "r²SCAN", "program": "dft", "energy_above_hull_meV_per_atom": 0, "magnetic_order": "none"}, "notes_on_the_results": {"notes": ["By Löwdin's projections, S's p orbital along the axis of Vzz holds 1.62 electrons, and the two across it 1.63 each on average. These counts move charge from anions to cations, so they compare only between sites with like neighbours, and to about 0.03 electron. In our tests an imbalance of under 0.2 electron followed the gradient poorly.", "The remaining notes are on the crystal's structure and ground state.", "The crystal's relaxation began in space group R3 with 44 atoms in the primitive cell, and ended within 0.03 Å of the higher symmetry of space group R-3."]}, "run_times": {"this_property": ["r²SCAN single point with electric field gradients (44 atoms, 80 k-points): 19 s on 16 vCPUs (AMD EPYC).", "r²SCAN single point (44 atoms, 80 k-points): 35 s on 16 vCPUs (AMD EPYC).", "Together these used 14 vCPU-minutes."]}}